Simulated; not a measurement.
{"formula": "NaLi2CuF6", "space_group": "R3", "property": "orbital make-up of the electronic states", "method": {"name": "r²SCAN, with Löwdin's projections of the states", "program": "our DFT code", "known_error": "In our tests on 61 crystals, our DFT code and VASP agreed within 0.05 eV on a centre and 1 point on a share nine times in ten, but another choice of orbitals often changes a share by 10 to 60% of itself, and typically moves a centre by 0.1 eV, or by 0.3 for an early metal's d and 0.7 for a metal's p."}, "notes": ["Our DFT code projects the states on free atoms' orbitals, made orthogonal by Löwdin's method, and our own script averages over energy, so counts and shares are approximate.", "A shell's centre is the mean energy of the middle 80% of its filled states, over all its element's atoms, and its marks are the means around their 10% and 90% points. Its count includes its share of the bonds, so a formally empty shell has one too.", "What a shell has below the lowest energy that is counted, as in the 2s bands of N, O and F, is left out, so its count can be short.", "Energies are from the valence-band top, and states are counted down to −12 eV. A shell may have gaps between its marks, so its centre is a mean and needn't be a level. Weight in a distant band can pull a mark far out, and the centre too.", "The shares of the highest filled and the lowest empty state are means over any states that are degenerate with them. Those within 0.3 eV can differ, since a flatter band nearby can outweigh that state.", "The rest of the states lies in shells that aren't named, such as most elements' outer s, or in no orbital, as between the atoms. Most metals' empty p shells aren't projected on, so their neighbours' counts and shares take in part of that weight.", "The remaining notes are on the crystal's structure and ground state.", "r²SCAN can choose the wrong magnetic order, or give one to a crystal that really has none."], "caution": "The crystal's structure or ground state is in some doubt; see the notes after the results.", "values": {"filled_shells": {"Cu 3d": {"electrons_per_atom": 8.7, "centre_eV": -3.02, "lower_mark_eV": -5.1, "upper_mark_eV": -0.6}, "F 2p": {"electrons_per_atom": 5.7, "centre_eV": -1.77, "lower_mark_eV": -3.8, "upper_mark_eV": -0.6}}, "shares_within_0.3_eV_of_the_valence_band_top_percent": {"F 2p": 71, "Cu 3d": 27, "the rest": 2}, "shares_within_0.3_eV_of_the_conduction_band_bottom_percent": {"Cu 3d": 57, "F 2p": 40, "the rest": 3}, "shares_of_the_highest_filled_state_percent": {"F 2p": 72, "Cu 3d": 26, "the rest": 2}, "shares_of_the_lowest_empty_state_percent": {"Cu 3d": 58, "F 2p": 38, "the rest": 3}, "other_spins_edge_below_the_valence_band_top_eV": 0.37, "other_spins_edge_above_the_conduction_band_bottom_eV": 5.73, "top_and_bottom_have_opposite_spins": true}, "structure": {"cell": {"a": 5.096, "c": 14.07}, "sites": [["Na", "3a", 0, 0, 0], ["Li", "3a", 0, 0, 0.2031], ["Li", "3a", 0, 0, 0.7177], ["Cu", "3a", 0, 0, 0.5138], ["F", "9b", 0.0182, 0.3464, 0.1097], ["F", "9b", 0.0628, 0.7015, 0.2641]], "relaxed_in": "r²SCAN", "starting_structure": "a calculated one from the Alexandria database"}, "ground_state": {"method": "r²SCAN", "program": "our DFT code", "energy_above_hull_meV_per_atom": 13, "magnetic_order": "ferromagnetic"}, "notes_on_the_results": {"notes": ["The remaining notes are on the crystal's structure and ground state.", "Without a U, the gap in r²SCAN of a compound with moments on an open d shell can be several times too narrow."]}, "run_times": {"this_property": ["Our DFT code, r²SCAN single point with density of states (10 atoms, 6×6×6 k-mesh, 13×13×13 k-mesh for the density of states, spin-polarised): 56 s on 16 vCPUs (Intel Xeon)."]}}